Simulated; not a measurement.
{"formula": "MgTe", "space_group": "P6_3mc", "property": "relaxed structure and ground state", "method": {"name": "optB88-vdW", "program": "VASP 6.6.1", "in_general": "The crystal is relaxed with density functional theory in VASP, a plane-wave PAW code, using optB88-vdW, a nonlocal van der Waals functional, with spin. DFT starts from a learned potential's guess (PET-MAD or PET-OMat) where that lies near the starting structure, and from the starting structure too where the guess goes far. A few collinear magnetic orders are tried wherever a moment survives, and the relaxation keeps the starting symmetry unless such an order lowers it. All this is at 0 K, for perfectly ordered crystals, without zero-point energy, spin–orbit coupling or a Hubbard U. VASP gives the energies, forces and stresses, and our own optimiser moves the atoms and the cell, with the stress corrected for the finite cutoff.", "caveats": ["Spin–orbit coupling, which is left out, may narrow this gap. In our tests on 257 tellurides, pooled over methods from PBE and r²SCAN to hybrids and G₀W₀, it took 0.2 eV off the gap in the median, and up to 0.6."]}, "values": {"volume_Å3_per_atom": 34.12, "density_g_per_cm3": 3.7, "formation_energy_eV_per_atom": -0.95, "band_gap_eV": 2.4, "least_direct_gap_eV": 2.4, "magnetic_order": "none"}, "structure": {"cell": {"a": 4.594, "c": 7.467}, "sites": [["Mg", "2b", "1/3", "2/3", 0], ["Te", "2b", "1/3", "2/3", 0.3764]], "relaxed_in": "optB88-vdW", "starting_structure": "a measured one from the Crystallography Open Database", "before_relaxation": {"space_group": "P6_3mc", "cell": {"a": 4.54, "c": 7.395}, "sites": [["Mg", "2b", "1/3", "2/3", 0], ["Te", "2b", "1/3", "2/3", 0.37]]}}, "measured": ["Measured at an unlisted temperature: a = 4.540 Å and c = 7.395 Å (Klemm and Wahl, Zeitschrift für anorganische und allgemeine Chemie 266, 289, 1951; COD 1538744). The relaxed volume is 3.4% larger. In the measured cell, the relaxed fractional coordinates put every atom within 0.03 Å of its measured place."], "notes_on_the_results": {"notes": ["Relaxed MgTe: space group P6_3mc, 4 atoms in the primitive cell, 34.12 Å³ per atom, 3.70 g/cm³", "Neighbours: Mg has 4 Te at 2.81 Å [MgTe₄ tetrahedron]. Te has 4 Mg at 2.81 Å.", "Formation energy: −0.950 eV per atom, from hcp Mg (space group P6_3/mmc) and trigonal Te (space group P3_121).", "Magnetism: no moments survive from a start with parallel spins.", "Band gap (optB88-vdW): 2.40 eV, direct, at Γ. Spin–orbit coupling, which is left out, may narrow this gap. In our tests on 257 tellurides, pooled over methods from PBE and r²SCAN to hybrids and G₀W₀, it took 0.2 eV off the gap in the median, and up to 0.6."]}, "run_times": {"this_calculation": ["VASP, optB88-vdW single point, 2 runs (4 atoms): 19 s (196 k-points) and 29 s (48 k-points, spin-polarised, light settings) on 16 vCPUs.", "The learned potential PET-OMat, finite-difference Hessian to precondition DFT's relaxation (4 atoms): 10 s on 4 vCPUs (Intel Xeon).", "VASP, optB88-vdW relaxation (4 atoms, 48 k-points, 3 steps): 37 s on 16 vCPUs (AMD EPYC).", "VASP, optB88-vdW single point with band energies (4 atoms, 75 k-points, bands at 63 k-points): 31 s on 16 vCPUs (AMD EPYC).", "Together these used 32 vCPU-minutes."]}}